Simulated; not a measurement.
{"material": "Pm-3m Ba₃SnO(111) on P6₃22 Ni₃N(0001)", "family": "joints between two conductors", "design": {"substrate": "Ni3N", "film": "Ba3SnO", "fit": 1}, "method": "One abrupt interface between two stoichiometric slabs in vacuum, at 0 K, with the film strained to the substrate. Indices are on the axes of each space group's standard setting. Each crystal was relaxed beforehand in r²SCAN+rVV10 in VASP. The learned potential PET-MAD ranked its faces and endings, and with D3 chose the arrangement, and but for magnetic metals and some other magnets set the film's thinning and inner displacements and each slab's far face, which DFT holds as they are. r²SCAN+rVV10 in our DFT code (PAW, 480 eV, dipole correction) relaxed up to 6 Å on each side of the interface, and the same atoms of each slab alone, for up to three pairs of endings. The values are those of the pair with the highest work of separation less the cost of its two cuts, which is the potential's less what the bare slabs gain in DFT.", "check_against_measurements": {"summary": "The works were compared with published values for 30 pairs. The 6 pairs of solid elements, whose values rest on estimated surface energies, were 0.27 J/m² off (root mean square), but the 24 of a metal on a carbide, nitride or boride, mostly measured as liquid drops and then raised by 28% (the median by which the solid metals' calculated surface energies exceed their liquids' measured surface tensions), were 1.3 J/m² too high on average, and their differences hardly beat predicting none (1.15 against 1.26 J/m²). The work functions of 41 faces, nearly all of elements, were 0.31 eV off, and 0.11 eV too low on average. Works between other compounds, and the distance, are unchecked. About a fifth of the library was added after this comparison: most of its magnets, ordered alloys and semimetals, every crystal of over 24 atoms, and those with Pr, Nd or a noble gas.", "properties": {"work of separation": {"bar": "missed, with an error in a change of 1.18 J/m², against a bar of 0.45 and 1.44 for predicting no change", "least_change_taken_as_resolved": "1.45 J/m²"}, "contact potential": {"bar": "missed, with an error in a change of 0.41 eV, against a bar of 0.30 and 0.82 for predicting no change", "least_change_taken_as_resolved": "0.45 eV"}}}, "warnings": ["Nothing tests how far the two crystals would react in time, or whether this interface could be grown. Other faces, endings or oxygen contents can give very different values."], "caution": "Some of these results are doubtful; see the notes after them.", "substrate": {"formula": "Ni3N", "space_group": "P6_322", "lattice_lengths_A": [4.57, 4.57, 4.228], "face": "(0001)", "cells_in_the_ending": 1, "outer_planes_before_relaxing": "N, Ni₃ at 1.1 Å, N at 2.1 Å", "on_the_relaxed_bare_face": "each element's outermost atom lies at a depth of 0.0 Å for N and 0.9 Å for Ni", "bare_work_function_eV": 5.63}, "film": {"formula": "Ba3SnO", "space_group": "Pm-3m", "lattice_lengths_A": [5.438, 5.438, 5.438], "face": "(111)", "cells_in_the_ending": 1, "outer_planes_before_relaxing": "Ba₃Sn, O at 1.6 Å", "on_the_relaxed_bare_face": "each element's outermost atom lies at a depth of 0.0 Å for Ba, 0.1 Å for Sn and 1.3 Å for O", "note": "The lattice lengths are the unstrained crystal's, and the bare levels the strained film's.", "bare_work_function_eV": 2.55}, "fit": "1 cell of Ba₃SnO(111) on 3 of Ni₃N(0001), with [1-10] along [1-100], in 54.3 Å² and 92 atoms; the film is strained by +2.9% and +2.9% in the plane and −1.5% along its normal", "values": {"work_of_separation_J_per_m2": 2.5, "shortest_distance_across_A": 2.11, "contact_potential_eV": -3.08}, "standard_errors": {"work_of_separation_J_per_m2": 0.02, "contact_potential_eV": 0.21, "shortest_distance_across_A": 0.25}, "definitions": {"work_of_separation_J_per_m2": "The energy to part the interface into two relaxed slabs, with the film still strained.", "shortest_distance_across_A": "The shortest distance between an atom of the substrate and one of the film.", "contact_potential_eV": "The film's work function less the substrate's, on the bare faces that join.", "standard_errors": "Rough allowances for tied endings, a field in a slab, charge in r²SCAN's bands or a semimetal's gap on the k-mesh. They aren't statistical, and leave out the method's own error."}, "search": ["the learned potential PET-MAD, with D3's dispersion, relaxed 64 placings of 4 pairs of endings, and has a work of separation of 2.53 J/m² for this one", "Ni₃N ends, before relaxing and in one cell of its face, in N, Ni₃ at 1.1 Å, N at 2.1 Å", "Ba₃SnO ends, before relaxing and in one cell of its face, in Ba₃Sn, O at 1.6 Å"], "other_endings": ["in the same DFT with Ni₃N ending in Ni₃, N at 1.1 Å, Ni₃ at 2.1 Å, which ranks 0.03 J/m² behind: contact potential −2.74 eV and work of separation 2.47 J/m², with a bare work function of 5.29 eV for Ni₃N and Sn–Ni nearest across (its joined cell's furthest atom, of Sn, moved 0.23 Å)", "in the same DFT with Ni₃N ending in Ni₃, N at 1.1 Å, Ni₃ at 2.1 Å and Ba₃SnO ending in O, Ba₃Sn at 1.6 Å, which ranks 0.36 J/m² behind: contact potential −2.50 eV and work of separation 2.14 J/m², with a bare work function of 5.29 eV for Ni₃N, a bare work function of 2.79 eV for Ba₃SnO and O–Ni nearest across (its joined cell's furthest atom, of O, moved 0.30 Å)", "another pair of endings ties with the first, in this ranking or in the potential's alone, so its values could have come first"], "bonding": "shortest distance across 2.11 Å (Sn–N, the film's atom first); contacts within 1.17 times their covalent radii and 0.7 Å of both atoms' shortest: Sn–N 1.8 per nm² at 2.11 Å, Ba–N 11.1 per nm² at 2.81–2.85 Å, Ba–Ni 16.6 per nm² at 2.97–3.45 Å", "structure": {"cell_A": [[0.0, 7.916, 0.0], [-6.856, -3.958, 0.0], [0.0, 0.0, 38.4]], "symbols": "Ni Ni Ni N Ni Ni Ni N Ni Ni Ni N Ni Ni Ni N Ni Ni Ni N Ni Ni Ni N Ni Ni Ni N Ni Ni Ni N Ni Ni Ni N Ni Ni Ni N Ni Ni Ni N Ni Ni Ni N Ni Ni Ni N Ni Ni Ni N Ni Ni Ni N Ni Ni Ni N Ni Ni Ni N Ni Ni Ni N O Ba Ba Ba Sn O Ba Ba Ba Sn O Ba Ba Ba Sn O Ba Ba Ba Sn", "substrate_atoms": 72, "positions_from_the_learned_potential_A": [[-1.47, -0.06, 7.53], [-6.07, 2.71, 7.53], [-3.88, 1.3, 7.53], [-2.29, 1.32, 8.36], [-5.33, 1.3, 9.54], [-3.03, 2.65, 9.54], [-3.06, 0.01, 9.55], [-4.57, 2.64, 10.58], [-1.5, 0.0, 11.63], [-6.11, 2.66, 11.63], [-3.82, 1.3, 11.64], [-2.29, 1.32, 12.68], [-5.32, 1.3, 13.73], [-3.04, 2.66, 13.73], [-3.07, -0.01, 13.74], [-4.57, 2.64, 14.79], [-1.48, -0.0, 15.85], [-6.13, 2.65, 15.81], [-3.8, 1.28, 15.81], [-2.27, 1.3, 16.91], [-5.28, 1.37, 17.86], [-3.12, 2.65, 17.85], [-3.04, -0.01, 18.0], [-4.57, 2.64, 18.98], [-3.76, 3.9, 7.53], [-1.5, 2.71, 7.53], [-6.17, -2.66, 7.53], [-4.57, -2.64, 8.36], [-0.76, 1.3, 9.54], [-5.32, -1.31, 9.54], [-5.35, 3.96, 9.55], [-0.0, 2.64, 10.58], [-3.78, 3.96, 11.63], [-1.54, 2.66, 11.63], [-6.11, -2.66, 11.64], [-4.57, -2.64, 12.68], [-0.75, 1.3, 13.74], [-5.32, -1.3, 13.73], [-5.36, 3.95, 13.73], [-6.85, -1.32, 14.79], [-3.78, 3.99, 15.81], [-1.54, 2.65, 15.83], [-6.09, -2.67, 15.83], [-4.56, -2.62, 16.91], [-0.73, 1.37, 17.95], [-5.39, -1.33, 17.96], [-5.31, 3.89, 17.85], [-0.0, 2.63, 19.08], [-6.04, -0.06, 7.53], [-3.79, -1.25, 7.53], [-1.6, 5.26, 7.53], [-0.0, 5.28, 8.36], [-3.05, 5.26, 9.54], [-0.75, 6.6, 9.54], [-0.78, 3.96, 9.55], [-2.29, -1.32, 10.58], [-6.07, 0.0, 11.63], [-3.82, -1.3, 11.63], [-1.54, 5.25, 11.64], [0.0, 5.28, 12.68], [-3.03, 5.26, 13.73], [-0.76, 6.61, 13.73], [-0.79, 3.96, 13.74], [-2.28, 6.6, 14.81], [-6.07, 0.01, 15.83], [-3.83, -1.29, 15.85], [-1.54, 5.24, 15.85], [-0.02, 5.27, 16.91], [-3.04, 5.29, 18.02], [-0.77, 6.59, 18.01], [-0.73, 3.91, 17.96], [-2.28, -1.31, 19.02], [-4.58, 2.63, 30.87], [-5.71, 4.58, 30.24], [-5.69, 0.69, 30.22], [-2.34, 2.64, 30.22], [-2.3, 6.58, 29.83], [-0.01, 2.62, 28.43], [-1.14, 4.59, 27.01], [-1.14, 0.66, 27.01], [-4.61, -1.34, 27.01], [-4.58, 2.62, 26.86], [-2.3, 6.58, 25.41], [-3.45, 0.7, 23.95], [-3.46, 4.57, 23.95], [-6.81, 2.61, 23.95], [-0.02, 2.62, 23.84], [-4.59, 2.62, 22.41], [-5.74, 4.56, 20.72], [-5.69, 0.66, 20.72], [-2.33, 2.64, 20.72], [-2.31, 6.56, 21.12]], "relaxed_positions_A": [[-1.47, -0.06, 7.53], [-6.07, 2.71, 7.53], [-3.88, 1.3, 7.53], [-2.29, 1.32, 8.36], [-5.33, 1.3, 9.54], [-3.03, 2.65, 9.54], [-3.06, 0.01, 9.55], [-4.57, 2.64, 10.58], [-1.5, 0.0, 11.63], [-6.11, 2.66, 11.63], [-3.82, 1.3, 11.64], [-2.29, 1.32, 12.68], [-5.32, 1.3, 13.73], [-3.04, 2.66, 13.73], [-3.06, -0.01, 13.73], [-4.57, 2.64, 14.79], [-1.49, 0.0, 15.86], [-6.13, 2.65, 15.82], [-3.8, 1.28, 15.82], [-2.28, 1.31, 16.92], [-5.3, 1.38, 17.88], [-3.12, 2.64, 17.88], [-3.02, -0.03, 17.98], [-4.57, 2.64, 19.04], [-3.76, 3.9, 7.53], [-1.5, 2.71, 7.53], [-6.17, -2.66, 7.53], [-4.57, -2.64, 8.36], [-0.76, 1.3, 9.54], [-5.32, -1.31, 9.54], [-5.35, 3.96, 9.55], [-0.0, 2.64, 10.58], [-3.78, 3.96, 11.63], [-1.54, 2.66, 11.63], [-6.11, -2.66, 11.64], [-4.57, -2.64, 12.68], [-0.75, 1.3, 13.74], [-5.32, -1.3, 13.74], [-5.36, 3.96, 13.73], [-6.86, -1.32, 14.8], [-3.79, 3.98, 15.82], [-1.54, 2.66, 15.85], [-6.1, -2.66, 15.84], [-4.57, -2.62, 16.92], [-0.75, 1.38, 17.97], [-5.4, -1.34, 17.98], [-5.29, 3.9, 17.88], [-0.0, 2.63, 19.12], [-6.04, -0.06, 7.53], [-3.79, -1.25, 7.53], [-1.6, 5.26, 7.53], [-0.0, 5.28, 8.36], [-3.05, 5.26, 9.54], [-0.75, 6.6, 9.54], [-0.78, 3.96, 9.55], [-2.29, -1.32, 10.58], [-6.07, 0.0, 11.63], [-3.82, -1.3, 11.63], [-1.54, 5.25, 11.64], [0.0, 5.28, 12.68], [-3.04, 5.27, 13.73], [-0.76, 6.61, 13.74], [-0.78, 3.96, 13.74], [-2.29, 6.6, 14.81], [-6.07, 0.01, 15.85], [-3.83, -1.28, 15.86], [-1.54, 5.24, 15.86], [-0.02, 5.27, 16.93], [-3.02, 5.32, 17.97], [-0.81, 6.59, 17.99], [-0.71, 3.92, 17.98], [-2.29, -1.32, 19.05], [-4.57, 2.66, 30.92], [-5.69, 4.6, 30.29], [-5.68, 0.71, 30.28], [-2.32, 2.66, 30.27], [-2.28, 6.6, 29.89], [0.0, 2.64, 28.48], [-1.13, 4.61, 27.06], [-1.12, 0.68, 27.06], [-4.59, -1.32, 27.06], [-4.56, 2.64, 26.92], [-2.28, 6.6, 25.46], [-3.43, 0.68, 23.96], [-3.46, 4.57, 23.99], [-6.83, 2.62, 23.95], [0.01, 2.65, 23.93], [-4.57, 2.63, 22.5], [-5.72, 4.55, 20.75], [-5.66, 0.66, 20.75], [-2.34, 2.65, 20.74], [-2.28, 6.57, 21.16]], "largest_force_eV_per_A": 0.017}, "notes_on_the_results": {"warnings": ["Ba₃SnO has few states at its Fermi level, which its faces, strain or doping can therefore move, and it's calculated without spin–orbit coupling. On this k-mesh its slab shows a gap of 0.24 eV, within which that level is unsure, and the standard errors allow half of it."]}, "run_times": ["structure search with the learned potential PET-MAD and D3 (92 atoms): 327 s on 16 vCPUs (AMD EPYC).", "r²SCAN+rVV10 relaxation of a slab in our DFT code, 5 runs (72 to 92 atoms): 100 to 205 s each on 16 vCPUs (AMD EPYC, Intel Xeon).", "r²SCAN+rVV10 single point of a slab in our DFT code, 5 runs (72 to 92 atoms): 136 to 500 s each on 60 vCPUs (AMD EPYC, Intel Xeon).", "r²SCAN+rVV10 relaxation of a slab in our DFT code, 2 runs (20 atoms): 43 to 118 s each on 16 vCPUs (AMD EPYC).", "r²SCAN+rVV10 single point of a slab in our DFT code, 2 runs (20 atoms): 135 to 315 s each on 16 vCPUs (AMD EPYC, Intel Xeon)."]}